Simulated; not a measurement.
{"formula": "YV0.25Mn0.75O3", "space_group": "Pnma", "property": "random alloy", "of": {"alloy": "YV1-xMnxO3", "x": 0.75}, "method": {"name": "r²SCAN+U (U = 1.7 eV on Mn and 1 eV on V) on a special quasirandom cell of 80 atoms, at 0 K and without the entropy of mixing; the gap is HSE06's without spin–orbit coupling, from that cell's highest filled level to its lowest empty one", "program": "The DFT code, and icet 4.0 for the arrangement", "known_error": "In our tests on 44 magnetic insulators of 3d metals, HSE06 missed the measured gap, mostly an edge of absorption, by 0.7 eV on average, and was usually too wide."}, "notes": ["The gap is that of one small arrangement, whose outermost levels may lie on a few atoms, so it can differ in a larger cell.", "In our tests two codes' mixing energies differed by up to 1.3 meV per atom, which here would be 0.03 eV in the interaction parameter.", "HSE06 can hold up the moments of an open d shell, and open a false gap in a compound that is really a metal, or make a real gap far too wide.", "r²SCAN+U can choose the wrong magnetic order for an end member, or give one to a crystal that really has none.", "The cell holds only 4 V atoms, so it is a rough stand-in for a random alloy.", "The distances are means over each shared site's 6 nearest atoms.", "Our list of phases has no other structure of this formula, so none was compared."], "structure": {"cell": {"a": 5.776, "b": 7.443, "c": 5.276}, "sites": [["Y", "4c", 0.0794, 0.25, 0.4814], [{"V": 0.25, "Mn": 0.75}, "4a", 0, 0, 0], ["O", "4c", 0.4596, 0.25, 0.6142], ["O", "8d", 0.1787, 0.5555, 0.6997]], "relaxed_in": "r²SCAN+U", "starting_structure": "one between the relaxed YVO3 and YMnO3, both begun in the structure of YVO3, which is a measured one from the Crystallography Open Database"}, "values": {"band_gap_eV": 1.5, "mixing_energy_meV_per_atom": 3.5, "interaction_parameter_eV_per_shared_site": 0.094, "formation_energy_eV_per_atom": -3.098, "net_spin_moment_μB_per_atom": 0.7, "mean_sizes_of_spin_moments_in_atomic_spheres_μB": {"Mn": 3.37, "V": 1.46}, "density_g_per_cm3": 5.59, "volume_Å3_per_atom": 11.34, "volume_above_vegards_law_percent": -0.1, "mean_nearest_neighbour_distances_Å": {"V–O": 2.02, "Mn–O": 2.03}}, "ground_state": {"method": "r²SCAN+U", "program": "dft", "energy_above_hull_meV_per_atom": 14}, "notes_on_the_results": {"notes": ["Among measured and predicted phases the hull is of YVO4 (I4_1/amd), Y2O3 (Ia-3), YMnO3 (P6_3cm) and MnO (Fm-3m), and lies 10 meV per atom below the end members in this structure, from which the mixing energy is taken.", "The cell's spins were started in the ferromagnetic order that was found for YMnO3, but any on V as they lie in YVO3, with its ions' orbitals filled as in the end members. No other start was tried, so a lower state may exist, and a real alloy's spins may be disordered. The mixing energy is taken from each end member's own lowest state, which for YVO3 is ferromagnetic.", "The structure is the supercell's average, in YVO3's symmetry, and the atoms lie up to 0.08 Å from its sites. A learned potential took the relaxation's first steps, and DFT finished it.", "The formation energy is relative to hcp Y (ferromagnetic in r²SCAN, unlike the real metal; the moments lower it by about 40 meV per atom), Mn's fitted energy, V's fitted energy and O₂'s fitted energy."]}, "run_times": {"this_property": ["r²SCAN+U single point, 20 runs (20 atoms): from 7 s (90 k-points, light settings) to 74 s (192 k-points, spin-polarised) on 4 vCPUs, summing to 8.9 min.", "r²SCAN+U single point, 45 runs (spin-polarised): from 9 s (20 atoms, 90 k-points, light settings) to 6.4 min (80 atoms, 48 k-points) on 16 vCPUs, summing to 37 min.", "r²SCAN+U search for the lowest filling of the orbitals, 4 runs (20 atoms, 18 k-points, spin-polarised, light settings): 8 s to 5.8 min each on 4 vCPUs, summing to 6.9 min.", "r²SCAN+U relaxation, 2 runs (20 atoms, spin-polarised): 73 s (90 k-points, 4 steps) and 84 s (36 k-points, 8 steps) on 4 vCPUs.", "r²SCAN+U relaxation (40 atoms, 24 k-points, spin-polarised, 5 steps): 6 s on one H100 GPU.", "r²SCAN+U relaxation, 4 runs (spin-polarised): from 20 s (20 atoms, 192 k-points, 5 steps) to 8.5 min (80 atoms, 3×3×3 k-mesh, 6 steps) on 16 vCPUs (AMD EPYC), summing to 9.8 min.", "r²SCAN+U single point with band energies, 6 runs (spin-polarised): from 18 s (20 atoms, 192 k-points, bands at 7 k-points) to 14 min (80 atoms, 48 k-points, bands at 120 k-points) on 16 vCPUs (AMD EPYC), summing to 26 min.", "r²SCAN+U single point with band energies (20 atoms, 200 k-points, bands at 24 k-points, spin-polarised): 64 s on 4 vCPUs (Intel Xeon Platinum 8375C).", "The learned potential PET-OMat, first guess at the structure, which DFT may not use (20 atoms): 11 s on 4 vCPUs (AMD EPYC).", "The learned potential PET-OMat, relaxations of the shaken end members, with the choice of their supercell (80 atoms): 40 s on 4 vCPUs (AMD EPYC).", "icet and the learned potential PET-OMat, search for a special quasirandom structure, and its relaxation to start DFT from (80 atoms): 43 s on 4 vCPUs (AMD EPYC).", "HSE06 single point with band energies (80 atoms, 8 k-points, bands at 2 k-points, spin-polarised): 7.0 min on 32 vCPUs (AMD EPYC).", "Together these used 25 vCPU-hours and 6 s of an H100.", "Its runs, timed or not, include those on its pure end members."]}}